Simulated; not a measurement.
{"formula": "ScNbPt2Sn2", "space_group": "Pmn2_1", "property": "Raman spectrum", "method": {"name": "harmonic modes at Γ, from force constants, Born charges and Raman tensors by perturbation theory in r²SCAN, with Placzek's formula for a powder's areas at 532 nm and 300 K, off resonance", "program": "The DFT code, with our own scripts for the modes, their symmetries and their areas", "known_error": "In our tests on 40 insulators, half of 110 measured Raman lines were met within 1.4%, and nine in ten within 7%; the line of largest area was the one that is measured strongest in 8 of 10 crystals (whose spectra we took from memory), and no efficiency was set against a measured one."}, "notes": ["Strongest means of largest area. Widths aren't calculated, and a narrow line may stand taller.", "Polar modes are given at their transverse frequencies, with only the Raman area that is scattered within about 15 cm⁻¹ of those. Their longitudinal and oblique waves scatter at other frequencies, and are left out of the lines, the total and the shares.", "Stability away from Γ wasn't calculated.", "The values leave out spin–orbit coupling.", "The remaining notes are on the crystal's structure and ground state.", "In an intermetallic compound, boride, carbide or silicide of a transition metal, the gap in r²SCAN can be too wide as well as too narrow."], "caution": "Some of these results are doubtful; see the notes after them.", "values": {"lines_allowed_by_symmetry": 33, "strongest_line_cm-1": 242, "strongest_line_percent_of_area": 15, "strongest_line_efficiency_1e-9_per_cm_per_sr": 3000, "total_efficiency_1e-9_per_cm_per_sr": 20000, "lines": [{"frequency_cm-1": 76, "symmetry": "A2", "area_percent_of_strongest": 12, "kinetic_energy_and_motion": "Pt 68%, Sn 26%"}, {"frequency_cm-1": 77, "symmetry": "B1", "area_percent_of_strongest": 1, "kinetic_energy_and_motion": "Pt 69%, Sn 24%"}, {"frequency_cm-1": 87, "symmetry": "A1", "area_percent_of_strongest": 40, "kinetic_energy_and_motion": "Pt 54%, Sn 37%"}, {"frequency_cm-1": 87, "symmetry": "B2", "area_percent_of_strongest": 7, "kinetic_energy_and_motion": "Pt 54%, Sn 36%"}, {"frequency_cm-1": 97, "symmetry": "A2", "area_percent_of_strongest": "<1", "kinetic_energy_and_motion": "Pt 69%, Sn 30%"}, {"frequency_cm-1": 98, "symmetry": "A1", "area_percent_of_strongest": 13, "kinetic_energy_and_motion": "Pt 67%, Sn 31%"}, {"frequency_cm-1": 117, "symmetry": "A1", "area_percent_of_strongest": 11, "kinetic_energy_and_motion": "Pt 80%, Sn 16%"}, {"frequency_cm-1": 119, "symmetry": "B2", "area_percent_of_strongest": 6, "kinetic_energy_and_motion": "Pt 47%, Sn 44%"}, {"frequency_cm-1": 123, "symmetry": "B2", "area_percent_of_strongest": "<1", "kinetic_energy_and_motion": "Sn 52%, Pt 30%"}, {"frequency_cm-1": 135, "symmetry": "B2", "area_percent_of_strongest": 3, "kinetic_energy_and_motion": "Pt 71%, Sn 22%"}, {"frequency_cm-1": 141, "symmetry": "A1", "area_percent_of_strongest": 3, "kinetic_energy_and_motion": "Sn 66%, Nb 16%"}, {"frequency_cm-1": 146, "symmetry": "A2", "area_percent_of_strongest": "<1", "kinetic_energy_and_motion": "Sn 47%, Pt 25%, Nb 21%"}, {"frequency_cm-1": 149, "symmetry": "A1", "area_percent_of_strongest": 1, "kinetic_energy_and_motion": "Sn 46%, Pt 36%"}, {"frequency_cm-1": 150, "symmetry": "B2", "area_percent_of_strongest": 5, "kinetic_energy_and_motion": "Pt 53%, Sn 32%"}, {"frequency_cm-1": 157, "symmetry": "B1", "area_percent_of_strongest": 47, "kinetic_energy_and_motion": "Sn 64%, Nb 26%"}, {"frequency_cm-1": 164, "symmetry": "A2", "area_percent_of_strongest": 1, "kinetic_energy_and_motion": "Sn 69%"}, {"frequency_cm-1": 165, "symmetry": "B2", "area_percent_of_strongest": 1, "kinetic_energy_and_motion": "Sn 64%, Pt 33%"}, {"frequency_cm-1": 171, "symmetry": "A1", "area_percent_of_strongest": 3, "kinetic_energy_and_motion": "Sn 68%, Pt 31%"}, {"frequency_cm-1": 174, "symmetry": "B1", "area_percent_of_strongest": 3, "kinetic_energy_and_motion": "Sn 62%, Pt 37%"}, {"frequency_cm-1": 177, "symmetry": "B2", "area_percent_of_strongest": 4, "kinetic_energy_and_motion": "Sn 61%, Pt 36%"}, {"frequency_cm-1": 177, "symmetry": "A1", "area_percent_of_strongest": 6, "kinetic_energy_and_motion": "Sn 59%, Pt 40%"}, {"frequency_cm-1": 189, "symmetry": "B1", "area_percent_of_strongest": 83, "kinetic_energy_and_motion": "Nb 56%, Pt 30%"}, {"frequency_cm-1": 199, "symmetry": "A1", "area_percent_of_strongest": 72, "kinetic_energy_and_motion": "Nb 73%"}, {"frequency_cm-1": 200, "symmetry": "A2", "area_percent_of_strongest": "<1", "kinetic_energy_and_motion": "Nb 57%, Pt 21%"}, {"frequency_cm-1": 210, "symmetry": "B2", "area_percent_of_strongest": 58, "kinetic_energy_and_motion": "Nb 54%, Sc 21%"}, {"frequency_cm-1": 225, "symmetry": "B2", "area_percent_of_strongest": 12, "kinetic_energy_and_motion": "Nb 69%, Sn 21%"}, {"frequency_cm-1": 226, "symmetry": "A1", "area_percent_of_strongest": 68, "kinetic_energy_and_motion": "Nb 50%, Sc 31%"}, {"frequency_cm-1": 233, "symmetry": "B1", "area_percent_of_strongest": 31, "kinetic_energy_and_motion": "Sc 89%"}, {"frequency_cm-1": 235, "symmetry": "B2", "area_percent_of_strongest": 27, "kinetic_energy_and_motion": "Sc 70%, Nb 16%"}, {"frequency_cm-1": 242, "symmetry": "A1", "area_percent_of_strongest": 100, "kinetic_energy_and_motion": "Sc 60%, Nb 24%"}, {"frequency_cm-1": 245, "symmetry": "A2", "area_percent_of_strongest": 2, "kinetic_energy_and_motion": "Sc 76%"}, {"frequency_cm-1": 247, "symmetry": "A1", "area_percent_of_strongest": 23, "kinetic_energy_and_motion": "Sc 75%"}, {"frequency_cm-1": 262, "symmetry": "B2", "area_percent_of_strongest": 7, "kinetic_energy_and_motion": "Sc 75%, Sn 17%"}], "optical_modes_by_where_symmetry_allows_them": {"Raman": "6A2", "Raman and infrared": "11A1 + 5B1 + 11B2"}, "mean_electronic_permittivity": 17.53}, "structure": {"cell": {"a": 4.45, "b": 8.914, "c": 6.298}, "sites": [["Sc", "2a", 0, 0.1229, 0], ["Nb", "2a", 0, 0.6254, 0.009], ["Pt", "2a", 0, 0.3842, 0.2664], ["Pt", "2a", 0, 0.865, 0.2437], ["Sn", "2a", 0, 0.1219, 0.4953], ["Sn", "2a", 0, 0.6292, 0.5146]], "relaxed_in": "r²SCAN", "starting_structure": "a calculated one from the Open Quantum Materials Database"}, "ground_state": {"method": "r²SCAN", "program": "dft", "energy_above_hull_meV_per_atom": 14, "magnetic_order": "none"}, "notes_on_the_results": {"notes": ["The line at 189 cm⁻¹ is 83% as strong as the strongest, so a small error could make them change places.", "In the vibration at 242 cm⁻¹, with the largest move of an atom taken as 0.1 Å, the first-order changes of length include −0.02 to +0.05 Å for Nb–Pt (2.60 to 2.70 Å long, and changing most at 2.60), −0.03 to +0.01 Å for Pt–Sn (2.69 to 2.78 Å long, and changing most at 2.75) and −0.11 to +0.03 Å for Sc–Pt (2.75 to 2.87 Å long, and changing most at 2.87).", "For the three strongest lines, the sites with at least 15% of the kinetic energy are: Sc (60%) and Nb (24%) in the A1 line at 242 cm⁻¹; Nb (56%) and Pt1 (30%) in the B1 line at 189 cm⁻¹; Nb (73%) in the A1 line at 199 cm⁻¹. An element's sites are numbered in the structure's order.", "With a least direct gap of only 0.98 eV in r²SCAN, the Raman strengths are rough, and in our test a gap of 1.2 eV gave ZnO the wrong strongest line. They grow fast as a gap narrows, so any error in the gap shows in them, and a laser of 2.33 eV that is near the real gap, or above it, gives other strengths, by resonance.", "The remaining notes are on the crystal's structure and ground state.", "The crystal lies 14 meV per atom above another structure of this formula, one from our own calculations in space group I-42d."]}, "run_times": {"this_property": ["r²SCAN DFPT Γ-point phonons, permittivity and Born charges with their ground state (12 atoms, 96 k-points, further k-points of its own for the field's response): 2.0 min on 16 vCPUs (Intel Xeon).", "r²SCAN DFPT Raman tensors and χ⁽²⁾ with their ground state (12 atoms, 60 k-points, 192-point k-mesh for the density and further k-points of its own for the field's response): 11 min on 16 vCPUs (Intel Xeon).", "Together these used 3.4 vCPU-hours."]}}